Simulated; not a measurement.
{"formula": "VRh6Pt5", "space_group": "Cmmm", "property": "plasma frequency and Fermi velocity", "method": {"name": "r²SCAN", "program": "The DFT code and BoltzTraP2 26.3.1", "known_error": "In our tests on 28 metals, its plasma frequencies missed the measured ones by 13% in the median and were mostly too high, most of all in the magnets Fe and FeSn, at 1.7 and 2.6 times the measured."}, "notes": ["BoltzTraP2 interpolated the bands from 10500 irreducible k-points. The sums over the Fermi surface are at 300 K, without spin–orbit coupling. The plasma frequency is Drude's, unscreened. All electrons are taken to have one mean free path λ, which isn't calculated. Correlations that make electrons heavier are left out."], "values": {"plasma_frequency_eV": 5.31, "rms_fermi_velocity_1e5_m_per_s": 3.92, "resistivity_times_mean_free_path_1e-16_ohm_m2": 7.55, "lowest_plasma_frequency_eV": 4.79, "highest_plasma_frequency_eV": 5.56, "resistivity_times_mean_free_path_along_best_axis_1e-16_ohm_m2": 7.04, "resistivity_times_mean_free_path_along_worst_axis_1e-16_ohm_m2": 8.48}, "structure": {"cell": {"a": 3.849, "b": 11.552, "c": 7.694}, "sites": [["V", "2a", 0, 0, 0], ["Rh", "4l", 0, 0.5, 0.2402], ["Rh", "8n", 0, 0.1645, 0.2421], ["Pt", "2d", 0, 0, 0.5], ["Pt", "4i", 0, 0.3401, 0], ["Pt", "4j", 0, 0.3352, 0.5]], "relaxed_in": "r²SCAN", "starting_structure": "a calculated one from the Alexandria database"}, "ground_state": {"method": "r²SCAN", "program": "dft", "energy_above_hull_meV_per_atom": 21, "magnetic_order": "none"}, "notes_on_the_results": {"notes": ["The plasma frequency is 5.56 eV along b, 5.54 along a and 4.79 along c, with a root mean square of 5.31. On their own k-mesh, these sums have 1.00 states per eV and atom at the Fermi level.", "The resistivity times λ is 7.04 × 10⁻¹⁶ Ω m² along a, 7.29 along b and 8.48 along c, with a harmonic mean of 7.55."]}, "run_times": {"this_property": ["r²SCAN single point with band energies, 27 runs (12 atoms, 300 k-points): from 18 s (bands at 505 k-points) to 70 s (bands at 779 k-points) on 16 vCPUs, summing to 15 min.", "BoltzTraP2, band interpolation and Boltzmann transport, 4 runs (12 atoms, 11 bands): from 3 s (88 irreducible k-points) to 13 s (1,367 irreducible k-points) on 4 vCPUs (AMD EPYC), summing to 25 s.", "BoltzTraP2, band interpolation and Boltzmann transport, 2 runs (12 atoms, 11 bands): 52 s (3,897 irreducible k-points) and 7.4 min (10,500 irreducible k-points) on 32 vCPUs.", "Together these used 8.5 vCPU-hours."]}}